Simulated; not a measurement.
{"formula": "Y3Cu3Sb4", "space_group": "I-43d", "property": "point defect", "of": {"defect": "Y vacancy"}, "method": {"name": "HSE06 supercell at one k-point, with the atoms held where r²SCAN left them after a search in PBEsol, and corrected for its size", "program": "VASP 6.6.1, with our DFT code for the band gap and the permittivities, our DFT code for the step to the valence-band top, and pydefect 0.10.1 for the correction", "known_error": "This sort of defect wasn't checked systematically, but donors' levels deeper than 0.1 eV were 0.3 eV from measured ones on average, and anion vacancies' 0.5 eV. Any check of this hybrid's levels against measurement, here or in the notes, used r²SCAN's step from the supercell's highest filled level to the valence-band top. None was repeated with the hybrid's own step, which is used here. That step is calculated in our DFT code, and is taken to be the same in VASP."}, "notes": ["Charges from +1 to −3 were calculated, in a supercell of 60 atoms whose images lie 9.6 Å apart. There, at one mean-value k-point, away from Γ, VASP relaxed 23 defect structures with PBEsol, and then, with r²SCAN, the best at each charge that the defect held. A relaxation stops, often at its first step in the second functional, once it is predicted to gain under 4 meV more in the first or 8 meV in the second, and that gain is counted. One that runs out of steps may have up to 50 meV left. The size correction (after Kumagai and Oba) uses a static permittivity of 28, from our DFT code's perturbation theory with r²SCAN. That functional gives this crystal a direct gap of only 0.48 eV, so the permittivity is a rough one, from a coarse k-mesh that avoids the points of high symmetry.", "At a charge of −1 or above, the vacancy's holes can bond the anions around it in many ways. So further starting structures brought those anions together, or moved one towards the empty site. The most promising new structures, if any, were also relaxed in r²SCAN, and count where it finds them clearly lower. A still lower one isn't ruled out.", "Only the nearest neighbours are listed, so longer bonds may be left out.", "A shallow level's depth isn't the hybrid's own, since the model takes its mass and permittivity from the study in r²SCAN."], "caution": "The crystal's structure or ground state is in some doubt; see the notes after the results.", "values": {"host_band_gap_eV": 0.63, "stable_charges": [0, -1, -3], "further_charges_may_be_stable": true, "transition_levels": [{"charges": "0/-1", "above_valence_band_eV": 0.01, "below_conduction_band_eV": 0.61, "kind": "shallow acceptor"}, {"charges": "-1/-3", "above_valence_band_eV": 0.18, "below_conduction_band_eV": 0.45}]}, "structure": {"cell": {"a": 9.569}, "sites": [["Y", "12a", 0.375, 0, 0.25], ["Cu", "12b", 0.875, 0, 0.25], ["Sb", "16c", 0.0782, 0.0782, 0.0782]], "relaxed_in": "r²SCAN", "starting_structure": "a calculated one from the Materials Project"}, "ground_state": {"method": "r²SCAN", "program": "our DFT code", "energy_above_hull_meV_per_atom": 8, "magnetic_order": "none"}, "notes_on_the_results": {"notes": ["VASP then ran HSE06 on three of the defect's structures and on the perfect cell, with the atoms held. Those are the states that were stable in r²SCAN or might become so, and the hybrid hasn't tested any other charge. The valence-band top is the perfect cell's highest level, moved by HSE06's own step from its k-point to the true top, and the gap of 0.6 eV is HSE06's by our DFT code. These values leave out spin–orbit coupling, which narrows the ground state's gap by 0.09 eV. The step from the perfect cell's highest filled level to the valence-band top is 0.19 eV, by two HSE06 runs in our DFT code on r²SCAN's structures: the perfect supercell at its one k-point, and the crystal's own cell on a k-mesh. Having only one k-point shifts that level, usually downwards through the exact exchange, and counting the step from it cancels that error.", "A hybrid can put a charge's structures and spins in another order than r²SCAN does, and tends to favour bonds between anions. So any other one that r²SCAN had relaxed was to be repeated too, if by r²SCAN's differences of energy it would come within 0.2 eV of being stable in HSE06, within 0.5 eV at a charge that HSE06 hadn't yet run, or within 0.8 eV where it has more such bonds than r²SCAN's choice. None came so near.", "As the Fermi level rises through the gap, the defect's charge goes from 0 to −1, then −3. (0/−1) is shallow: no deeper state of its hole was found, and a hydrogen-like model with a calculated band mass of 0.74 free-electron masses binds it by roughly 0.013 eV. (−1/−3) lies 0.18 eV above the valence-band top and 0.45 eV below the conduction-band bottom. It takes more than one electron at once, but there the charge −2 lies 0.06 eV higher by a hydrogen-like estimate, so near that a negative U isn't shown. No positive state was found to be stable in the gap.", "Counting from the valence-band top, the study from r²SCAN's energies, in the same gap, has (0/−1) shallow, about 0.013 eV from the valence-band top by a hydrogen-like model; (−1/−3) at 0.24 eV.", "At a charge of −3, its 4 nearest Cu (at first 2.93 Å away) move about 0.05 Å inwards, and its 8 nearest Sb (at first 3.26 to 3.37 Å away) move by under 0.05 Å on average. At a charge of −1, one Sb atom nearby moves 1.0 Å towards the site, and then has 3 Cu at 2.54 to 2.68 Å and 2 Y at 3.04 Å.", "The remaining notes are on the crystal's structure and ground state.", "In r²SCAN, a gap as narrow as this crystal's is often half the real one, or less."]}, "run_times": {"this_property": ["Our DFT code, r²SCAN single point (20 atoms, 3×3×3 k-mesh): 8 s on 4 vCPUs (Intel Xeon 6975P-C).", "Our DFT code, HSE06 single point with band energies (20 atoms, 32 k-points, bands at 1 k-point): 2.5 min on 16 vCPUs (AMD EPYC).", "Our DFT code, r²SCAN single point with band energies (20 atoms, 4×4×4 k-mesh, bands at 4 k-points): 22 s on 4 vCPUs (AMD EPYC).", "Our DFT code, r²SCAN DFPT permittivity and Born charges with their ground state (20 atoms, 3×3×3 k-mesh): 4.9 min on 16 vCPUs (AMD EPYC).", "Our DFT code, r²SCAN DFPT Γ-point phonons with their ground state (20 atoms, 3×3×3 k-mesh): 21 min on 16 vCPUs (AMD EPYC).", "pydefect, finite-size charge corrections, 27 runs: 2 to 4 s each on 4 vCPUs (AMD EPYC), summing to 76 s.", "Our DFT code, HSE06 single point of the perfect supercell for the step to the valence-band top (60 atoms, 1 k-point): 19 s on 16 vCPUs (Intel Xeon).", "Our DFT code, HSE06 single point with band edges for the step to the valence-band top (20 atoms, 64 k-points): 42 s on 16 vCPUs (Intel Xeon).", "Its runs, timed or not, include those on the perfect crystal, and the semilocal search for the defect's structures."]}}